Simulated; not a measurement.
{"formula": "Ga2AlTe3", "space_group": "C2/m", "property": "electronic permittivity and Born charges", "method": {"name": "HSE06 perturbation theory, with the ions held, on the structure from r²SCAN+rVV10", "program": "dft", "known_error": "In our tests of HSE06 on 19 crystals without moments, the electronic permittivity was typically 2% from the measured one, and at worst 35% too low."}, "notes": ["The indices and the reflectance, at normal incidence, hold well below the gap and above the vibrations, and the polarisability is by Clausius and Mossotti's relation. A single permittivity is a mean over directions, and the single index and the reflectance follow from the mean electronic permittivity. The principal indices are listed lowest first, and the birefringence is their spread.", "Tensors have x along a and y in the plane of a and b, and a Born tensor is that of the atom at its site's listed position, with a row for each direction of the field. An element's sites are numbered in the structure's order.", "The structure's stability wasn't tested in HSE06.", "The values leave out spin–orbit coupling.", "The remaining notes are on the crystal's structure and ground state.", "The gap in r²SCAN+rVV10 is typically 20 to 30% too narrow, by our tests."], "caution": "Some of these results are doubtful; see the notes after them.", "values": {"electronic_permittivity": 7.77, "refractive_index": 2.79, "principal_refractive_indices": [2.53, 2.893, 2.925], "birefringence": 0.395, "reflectance_below_the_gap": 0.223, "electronic_polarisability_Å3_per_formula_unit": 30.6, "electronic_permittivity_tensor": [[6.94, 0, 0.88], [0, 8.56, 0], [0.88, 0, 7.82]], "born_charges_e": [{"site": "Ga1", "mean": 1.75, "tensor": [[1.22, 0, 0.36], [0, 2.2, 0], [0.46, 0, 1.82]]}, {"site": "Ga2", "mean": 1.58, "tensor": [[1.06, 0, 0.74], [0, 2.34, 0], [0.72, 0, 1.34]]}, {"site": "Al", "mean": 1.75, "tensor": [[0.92, 0, 0.53], [0, 2.11, 0], [0.37, 0, 2.23]]}, {"site": "Te1", "mean": -1.68, "tensor": [[-0.88, 0, -0.54], [0, -2.13, 0], [-0.08, 0, -2.04]]}, {"site": "Te2", "mean": -1.61, "tensor": [[-0.99, 0, -0.52], [0, -2.3, 0], [-0.46, 0, -1.53]]}, {"site": "Te3", "mean": -1.79, "tensor": [[-1.34, 0, -0.57], [0, -2.23, 0], [-1.0, 0, -1.82]]}]}, "structure": {"cell": {"a": 17.788, "b": 4.083, "c": 10.621, "beta": 106.38}, "sites": [["Ga", "4i", 0.0637, 0, 0.081], ["Ga", "4i", 0.2614, 0, 0.6909], ["Al", "4i", 0.3658, 0, 0.5793], ["Te", "4i", 0.0401, 0, 0.3223], ["Te", "4i", 0.3384, 0, 0.3226], ["Te", "4i", 0.345, 0, 0.9446]], "relaxed_in": "r²SCAN+rVV10", "starting_structure": "a calculated one from the Open Quantum Materials Database"}, "ground_state": {"method": "r²SCAN+rVV10", "program": "dft", "energy_above_hull_meV_per_atom": 0, "magnetic_order": "none"}, "notes_on_the_results": {"notes": ["Those differ slightly, which adds to the error of any difference between the runs, and can by itself fail a check.", "The field's first k-mesh was too coarse, so HSE06's response is from a finer one.", "Light that passes straight through the layers has indices of 2.892 and 2.925, which differ by 0.033."]}, "run_times": {"this_property": ["HSE06 single point (12 atoms, 15 k-points): 18 s on 16 vCPUs (Intel Xeon).", "HSE06 DFPT permittivity and Born charges with their ground state (12 atoms, 15 k-points): 6.5 min on 32 vCPUs (Intel Xeon).", "r²SCAN DFPT permittivity and Born charges with their ground state (12 atoms, 15 k-points): 1.7 min on 16 vCPUs (Intel Xeon).", "r²SCAN DFPT permittivity and Born charges with their ground state (12 atoms, 60 k-points, 160-point k-mesh for the density and further k-points of its own for the field's response): 2.8 min on 16 vCPUs (Intel Xeon).", "HSE06 DFPT permittivity and Born charges with their ground state (12 atoms, 60 k-points, further k-points of its own for the field's response): 6.6 min on 32 vCPUs (Intel Xeon).", "Together these used 8.3 vCPU-hours."]}}